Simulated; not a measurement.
{"subject": "A step of wet etching: the Si–O bond of Si(OSiH₃)₃–OSiH₃, attacked in water by OH⁻ with N(CH₃)₄⁺, with 3 further water molecules", "context": "The cluster is a free molecule that stands for one site of SiO₂, with no lattice to hold it. The etchant is met in concentrated TMAH. Clusters and etchants are crossed systematically, so this needn't be a workable etch, and one step's rate isn't a film's etch rate.", "cluster_smiles": "[SiH3]O[Si:1](O[SiH3])(O[SiH3])[O:2][SiH3]", "etchant_smiles": "[OH-:3].C[N+](C)(C)C", "numbered_atoms": "1 is the centre, 2 leaves it, and 3 or an atom like it attacks. Protons on N, O, S and halogens are free to move, so the names are of the starting forms.", "total_charge": 0, "method": {"search": "A learned potential (OrbMol-v2), with a correction for the solvent that we fitted to DFT, searched at random for the complexes, intermediates and saddles, with protons passing directly or by way of the other molecules. It kept only paths on which the named etchant breaks the named bond, though a water may bind the centre too, and which leave the cluster's other bonds whole. So an attack by another of the molecules, on another bond or on a capping group may be faster. Most of that search ran on a quicker network that we taught to copy the potential, which then refined the lowest. All structures are closed shells, so no path by way of radicals, or of the solid's own electrons and holes, was searched.", "structures_and_vibrations": "B3LYP-D4 in PySCF, in a C-PCM continuum of water with SMD's radii (but at least 2 Å for metals), then converged the lowest candidates, followed each saddle downhill to both its ends by relaxations in short steps, and gave the vibrations, by differences of its forces. Its basis is def2-SVP on H to F, and def2-TZVP on heavier atoms without the main groups' f functions, with diffuse functions on N, chalcogens and halogens. Every structure, vibration and energy here is from DFT or beyond. ", "energies": "Final energies are single points by PySCF, in the def2-TZVPD basis with density fitting, in SMD's continuum of water at 25 °C, with SMD18's radii for Br and I and at least 2 Å for each metal. Elements past Kr have def2's scalar-relativistic core potentials, and there is no other relativity, no spin–orbit coupling and no counterpoise correction. The second continuum is C-PCM, with 1.2 times the van der Waals radii (1.32 Å for H, and at least 2.4 Å for metals) and no surface tensions. The values in a vacuum are on the same structures. There most ions with two or more negative charges don't bind their last electrons, which only the basis holds in. CCSD(T) is a composite estimate of its basis limit in a vacuum, with ωB97M-V's solvation energy added: Hartree–Fock in quadruple zeta, MP2's correlation extrapolated from triple and quadruple zeta (both by PySCF), and Psi4's DLPNO-CCSD(T) less its local MP2 in triple zeta, with its normal cut-offs, but for a tight one on pairs and looser ones on triples. The bases are jun-cc-pV(n+d)Z for H, B to F and Al to Cl, cc-pwCVnZ for the d block, and aug-cc-pwCVnZ less its highest diffuse shell for the heavier p block, with core potentials from Cu on. The d block's outer cores and the heavier p block's d shells are correlated, and other cores are frozen. On 14 small reactions of ours, the local approximation was 0.014 eV (0.6% of their mean size) from canonical CCSD(T) on average, and at most 0.04 eV (3%), and bound every complex a little too weakly.", "charges_and_bond_orders": "Charges, Wiberg's bond orders (both in intrinsic atomic orbitals) and frontier levels are ωB97M-V's in SMD. Atoms are numbered by their lines in that point's own structure, and angles are in degrees.", "free_energies": "A free energy adds to each method's energy the zero-point and thermal terms of a rigid rotor and harmonic oscillator, with Grimme's free-rotor entropy for soft modes, at 1 mol/L. Each state is the lowest arrangement that was found for it, with no symmetry number or entropy of conformers, so values are for one bond. Changes of conformer and of hydrogen bonds, the moves of protons away from an intermediate's centre or within the reactants' and products' complexes, and a metal's uptake of water are all taken to be fast.", "barriers_and_rates": "The barrier is the largest rise in free energy along the path, from the separate reactants, their complex, or any intermediate that is reached before that rise's top. B3LYP-D4, with estimated thermal terms, judges which minima off the path are so reached. But where such a minimum seemed deep enough to raise the barrier, and its way in lay within about 30 kJ/mol of that top, ωB97M-V at 25 °C settles it for all methods. Every method's barrier is along the path that is lowest by ωB97M-V, which needn't be its own lowest. Rates are Eyring's, with no tunnelling or recrossing. The continuum is that of pure water at 25 °C at every temperature, which is a rough stand-in for a hot or concentrated bath, and its own entropy is counted in the energy. Bringing molecules together costs a gas's entropy here, so a barrier from the separate reactants probably grows too fast with temperature, by roughly 15 kJ/mol in 100 K, and these rates give no reliable activation energy."}, "known_errors": "These calculations missed their check against measurements, in every method. On 31 measured rates of molecules in water, ωB97M-V's barriers are 13 kJ/mol (17%) off on average, which is over a hundredfold in rate. It orders 49 of 53 clearly different pairs of molecules' rates rightly, but its differences are about as far off as the measured ones are large. Against 19 etch rates of Si, Ge and their compounds, each taken as one site's barrier, it's 27 kJ/mol (30%) off, and orders only 16 of 21 clear pairs rightly, so it doesn't predict selectivities. Its 22 activation energies are 30 kJ/mol (51%) too low on average. No molecule tested an oxidation, fluoride's attack on Si, or any bond of Si or Ge but Si–O, and nothing tested HfO₂, ZrO₂, a low-k film or any III–V compound but AlN. For Si–O bonds, ωB97M-V's barriers are 13 kJ/mol (19%) too high on average for four methylsiloxanes with H₃O⁺ and OH⁻, but 30 (30%) too low against six etch rates of silica. Water's own path also runs in such a bath, so a barrier above water's doesn't mean that this etchant slows the step. In our own tests, three new searches in place of the one, with an earlier and less thorough way of following them up, moved 102 barriers by 4 kJ/mol (6%) on average, 13 of them by over 10, and by at most 26. Converging and vibrating the structures again in a triple-zeta basis on every atom moved 21 smaller cases' barriers by 1.2 kJ/mol (1.4%) on average, and by at most 4. The forces leave out the grid's response. Adding it, on a finer grid, moved 34 structures' free energies by 0.3 kJ/mol on average (0.4% of a typical barrier), and by at most 3.", "separate_reactants": {"about": "The zero of every level is the cluster alone at 1 mol/L, and the etchant together with its waters at 1 mol/L, each in the continuum. That leaves out the coming together of C₄H₁₂N⁺ and OH⁻ from a dilute bath, whose free energy is +6 kJ/mol by ωB97M-V at 1 mol/L, from three waters round each.", "cluster": {"centre": "Si3", "centre's_charge": 1.95, "centre's_neighbours": [{"atoms": "Si3–O8", "group": "O(Si), which leaves", "length_ang": 1.62, "bond_order": 0.73, "charge": -1.02, "hydrogen_bonds_accepted": 0}, {"atoms": "Si3–O2", "group": "O(Si)", "length_ang": 1.618, "bond_order": 0.73, "charge": -1.01, "hydrogen_bonds_accepted": 0, "angle_from_the_leaving_atom": 110}, {"atoms": "Si3–O4", "group": "O(Si)", "length_ang": 1.62, "bond_order": 0.73, "charge": -1.02, "hydrogen_bonds_accepted": 0, "angle_from_the_leaving_atom": 110}, {"atoms": "Si3–O6", "group": "O(Si)", "length_ang": 1.615, "bond_order": 0.74, "charge": -1.01, "hydrogen_bonds_accepted": 0, "angle_from_the_leaving_atom": 110}], "highest_filled_eV": -11.039, "lowest_empty_eV": 0.713, "imaginary_modes_counted_as_real_per_cm": ["9i"]}, "etchant_with_its_waters": {"molecules": "C₄H₁₂N⁺ + OH⁻ + 3 H₂O", "highest_filled_eV": -9.823}}, "mechanism": "associative: the centre takes a new group, and the bond breaks afterwards", "lowest_path_found": [{"point": "the reactants' complex", "molecules": "Si₅H₁₂O₄ + C₄H₁₂N⁺ + OH⁻ + 3 H₂O", "free_energy_at_25_C_kJ_per_mol": {"ωB97M-V": 32.4, "PBE0-D3(BJ)": 30.1, "r²SCAN-D4": 33.0, "LC-ωPBE-D3(BJ)": 29.0, "ωB97M-V in C-PCM": 38.6}, "energy_without_thermal_terms_by_ωB97M-V_kJ_per_mol": -32.2, "centre": "Si3", "centre's_charge": 1.93, "centre's_neighbours": [{"atoms": "Si3–O8", "group": "O(Si), which leaves", "length_ang": 1.61, "bond_order": 0.74, "charge": -1.0, "hydrogen_bonds_accepted": 0}, {"atoms": "Si3–O2", "group": "O(Si)", "length_ang": 1.621, "bond_order": 0.73, "charge": -1.0, "hydrogen_bonds_accepted": 1, "angle_from_the_leaving_atom": 109}, {"atoms": "Si3–O4", "group": "O(Si)", "length_ang": 1.615, "bond_order": 0.74, "charge": -1.01, "hydrogen_bonds_accepted": 0, "angle_from_the_leaving_atom": 110}, {"atoms": "Si3–O6", "group": "O(Si)", "length_ang": 1.626, "bond_order": 0.72, "charge": -1.0, "hydrogen_bonds_accepted": 1, "angle_from_the_leaving_atom": 111}]}, {"point": "saddle 1", "what": "Between the two ends of its descents, Si3–O18 forms.", "unstable_mode_per_cm": "158i", "that_mode_mostly_changes": ["Si3–O18"], "free_energy_at_25_C_kJ_per_mol": {"ωB97M-V": 49.3, "PBE0-D3(BJ)": 56.1, "r²SCAN-D4": 51.2, "LC-ωPBE-D3(BJ)": 53.2, "ωB97M-V in C-PCM": 48.3}, "energy_without_thermal_terms_by_ωB97M-V_kJ_per_mol": -37.9, "centre": "Si3", "centre's_charge": 1.89, "centre's_neighbours": [{"atoms": "Si3–O8", "group": "O(Si), which leaves", "length_ang": 1.63, "bond_order": 0.72, "charge": -1.0, "hydrogen_bonds_accepted": 0}, {"atoms": "Si3–O2", "group": "O(Si)", "length_ang": 1.628, "bond_order": 0.71, "charge": -1.0, "hydrogen_bonds_accepted": 0, "angle_from_the_leaving_atom": 117}, {"atoms": "Si3–O4", "group": "O(Si)", "length_ang": 1.671, "bond_order": 0.64, "charge": -1.02, "hydrogen_bonds_accepted": 0, "angle_from_the_leaving_atom": 100}, {"atoms": "Si3–O6", "group": "O(Si)", "length_ang": 1.632, "bond_order": 0.72, "charge": -1.0, "hydrogen_bonds_accepted": 0, "angle_from_the_leaving_atom": 116}, {"atoms": "Si3–O18", "group": "OH", "length_ang": 2.431, "bond_order": 0.18, "charge": -0.89, "hydrogen_bonds_accepted": 2, "angle_from_the_leaving_atom": 82}]}, {"point": "intermediate 1", "what": "an adduct", "molecules": "Si₅H₁₃O₅⁻ + C₄H₁₂N⁺ + 3 H₂O", "free_energy_at_25_C_kJ_per_mol": {"ωB97M-V": -4.4, "PBE0-D3(BJ)": 6.0, "r²SCAN-D4": 2.6, "LC-ωPBE-D3(BJ)": -0.2, "ωB97M-V in C-PCM": -9.1}, "energy_without_thermal_terms_by_ωB97M-V_kJ_per_mol": -104.2, "centre": "Si3", "centre's_charge": 1.83, "centre's_neighbours": [{"atoms": "Si3–O8", "group": "O(Si), which leaves", "length_ang": 1.777, "bond_order": 0.53, "charge": -1.0, "hydrogen_bonds_accepted": 1}, {"atoms": "Si3–O2", "group": "O(Si)", "length_ang": 1.765, "bond_order": 0.53, "charge": -1.01, "hydrogen_bonds_accepted": 0, "angle_from_the_leaving_atom": 178}, {"atoms": "Si3–O4", "group": "O(Si)", "length_ang": 1.69, "bond_order": 0.64, "charge": -1.0, "hydrogen_bonds_accepted": 1, "angle_from_the_leaving_atom": 91}, {"atoms": "Si3–O6", "group": "O(Si)", "length_ang": 1.682, "bond_order": 0.65, "charge": -1.0, "hydrogen_bonds_accepted": 0, "angle_from_the_leaving_atom": 89}, {"atoms": "Si3–O10", "group": "OH", "length_ang": 1.69, "bond_order": 0.68, "charge": -0.86, "hydrogen_bonds_accepted": 1, "angle_from_the_leaving_atom": 90}]}, {"point": "saddle 2", "what": "Between the two ends of its descents, Si3–O8 breaks.", "unstable_mode_per_cm": "158i", "that_mode_mostly_changes": ["Si3–O8"], "free_energy_at_25_C_kJ_per_mol": {"ωB97M-V": 24.7, "PBE0-D3(BJ)": 32.7, "r²SCAN-D4": 29.6, "LC-ωPBE-D3(BJ)": 30.3, "ωB97M-V in C-PCM": 18.3}, "energy_without_thermal_terms_by_ωB97M-V_kJ_per_mol": -66.0, "centre": "Si3", "centre's_charge": 1.88, "centre's_neighbours": [{"atoms": "Si3–O8", "group": "O(Si), which leaves", "length_ang": 2.383, "bond_order": 0.18, "charge": -1.04, "hydrogen_bonds_accepted": 1}, {"atoms": "Si3–O2", "group": "O(Si)", "length_ang": 1.658, "bond_order": 0.66, "charge": -1.02, "hydrogen_bonds_accepted": 0, "angle_from_the_leaving_atom": 173}, {"atoms": "Si3–O4", "group": "O(Si)", "length_ang": 1.631, "bond_order": 0.7, "charge": -1.0, "hydrogen_bonds_accepted": 0, "angle_from_the_leaving_atom": 83}, {"atoms": "Si3–O6", "group": "O(Si)", "length_ang": 1.64, "bond_order": 0.7, "charge": -0.99, "hydrogen_bonds_accepted": 1, "angle_from_the_leaving_atom": 79}, {"atoms": "Si3–O10", "group": "OH", "length_ang": 1.651, "bond_order": 0.74, "charge": -0.88, "hydrogen_bonds_accepted": 1, "angle_from_the_leaving_atom": 76}], "other_imaginary_modes_counted_as_real_per_cm": ["29i"]}, {"point": "the products' complex", "molecules": "Si₄H₉O₄⁻ + C₄H₁₂N⁺ + SiH₄O + 3 H₂O", "free_energy_at_25_C_kJ_per_mol": {"ωB97M-V": -19.2, "PBE0-D3(BJ)": -20.6, "r²SCAN-D4": -19.2, "LC-ωPBE-D3(BJ)": -19.4, "ωB97M-V in C-PCM": -22.1}, "energy_without_thermal_terms_by_ωB97M-V_kJ_per_mol": -96.1, "centre": "Si3", "centre's_charge": 1.88, "centre's_neighbours": [{"atoms": "Si3–O8", "group": "OH(Si), which leaves", "length_ang": 3.573, "bond_order": 0, "charge": -0.93, "hydrogen_bonds_accepted": 1}, {"atoms": "Si3–O2", "group": "O(Si)", "length_ang": 1.638, "bond_order": 0.69, "charge": -1.01, "hydrogen_bonds_accepted": 0}, {"atoms": "Si3–O4", "group": "O(Si)", "length_ang": 1.643, "bond_order": 0.68, "charge": -1.01, "hydrogen_bonds_accepted": 0}, {"atoms": "Si3–O6", "group": "O(Si)", "length_ang": 1.644, "bond_order": 0.69, "charge": -1.01, "hydrogen_bonds_accepted": 0}, {"atoms": "Si3–O17", "group": "O", "length_ang": 1.583, "bond_order": 0.93, "charge": -1.02, "hydrogen_bonds_accepted": 3}]}], "barrier": {"at_25_C_kJ_per_mol": {"ωB97M-V": 49.3, "PBE0-D3(BJ)": 56.1, "r²SCAN-D4": 51.2, "LC-ωPBE-D3(BJ)": 53.2, "ωB97M-V in C-PCM": 48.3}, "range_over_the_methods_kJ_per_mol": 7.8, "that_range_as_percent_of_ωB97M-V's_barrier": 16, "by_ωB97M-V_it_runs": "from the separate reactants to saddle 1", "its_parts_by_ωB97M-V_kJ_per_mol": {"energy_in_a_vacuum": -65.3, "the_continuum": 27.4, "zero_point_energy": 15.9, "thermal_enthalpy": -5.5, "minus_T_times_entropy": 76.8}, "the_same_rise_by_the_structures'_B3LYP-D4_kJ_per_mol": 58.4}, "rates": [{"celsius": 25, "barrier_by_ωB97M-V_kJ_per_mol": 49.3, "log10_of_the_rate_per_second_with_1_mol_per_L_of_etchant_with_its_parts_together": {"ωB97M-V": 4.2, "PBE0-D3(BJ)": 3.0, "r²SCAN-D4": 3.8, "LC-ωPBE-D3(BJ)": 3.5, "ωB97M-V in C-PCM": 4.3}}, {"celsius": 80, "barrier_by_ωB97M-V_kJ_per_mol": 62.7, "log10_of_the_rate_per_second_with_1_mol_per_L_of_etchant_with_its_parts_together": {"ωB97M-V": 3.6, "PBE0-D3(BJ)": 2.6, "r²SCAN-D4": 3.3, "LC-ωPBE-D3(BJ)": 3.0, "ωB97M-V in C-PCM": 3.7}}], "net_reaction": {"about": "That bond's reaction with the neutral reagent, between separate molecules in the continuum with no explicit water, each at 1 mol/L but for water, which is pure. Against eight measured equilibria, ωB97M-V's net reactions are 28 kJ/mol (109%) too favourable for the four in which HF replaces a borate's OH, and 6 (47%) off on average for the rest.", "smiles": "O + [SiH3]O[Si](O[SiH3])(O[SiH3])O[SiH3] >> O[SiH3] + O[Si](O[SiH3])(O[SiH3])O[SiH3]", "free_energy_at_25_C_kJ_per_mol": {"ωB97M-V": 7.6, "PBE0-D3(BJ)": 8.5, "r²SCAN-D4": 7.2, "LC-ωPBE-D3(BJ)": 10.4, "CCSD(T)": 9.8, "ωB97M-V in C-PCM": 8.5}, "energy_without_thermal_terms_by_ωB97M-V_kJ_per_mol": 19.2}, "other_saddles_or_held_points": {"about": "These are the structures' own B3LYP-D4 energies, with no thermal terms, above the reactants' complex. None is on the paths above.", "list": [{"between": ["intermediate 1", "an adduct"], "is_a_saddle": true, "energy_kJ_per_mol": 24.9, "changing_bonds_ang": ["O–H 1.28", "O–H 1.04", "O–H 1.49", "O–H 1.15"]}, {"between": ["the reactants' complex", "an adduct"], "is_a_saddle": true, "energy_kJ_per_mol": 28.7, "changing_bonds_ang": ["Si–O 2.31"]}]}, "starts_in_the_search": 7802, "series": ["Si–OSiH₃, with OH or OSiH₃ on the centre, in which what changes is the number of OSiH₃ groups on the centre", "Si–OSiH₃, with F or OSiH₃ on the centre, in which what changes is the number of OSiH₃ groups on the centre", "Si–OSiH₃, with OSiH₃ or CH₃ on the centre, in which what changes is the number of CH₃ groups on the centre", "Si–OSiH₃, with OSiH₃ or H on the centre, in which what changes is the number of H groups on the centre", "Si(OSiH₃)₃–OSiH₃ with each etchant"], "structures_ang": {"the separate cluster": ["Si -1.192 -1.717 2.276", "O -0.596 -0.362 1.550", "Si -0.119 0.371 0.189", "O 1.457 0.733 0.298", "Si 2.892 0.341 1.013", "O -0.957 1.737 -0.004", "Si -1.911 2.668 -0.976", "O -0.377 -0.610 -1.075", "Si 0.247 -1.410 -2.373", "H -0.313 -2.060 3.416", "H -2.563 -1.438 2.763", "H -1.220 -2.835 1.303", "H 3.979 0.722 0.084", "H 2.938 -1.116 1.281", "H 3.029 1.087 2.286", "H -2.137 1.975 -2.267", "H -3.203 2.896 -0.291", "H -1.230 3.962 -1.209", "H -0.202 -0.740 -3.615", "H 1.728 -1.398 -2.302", "H -0.251 -2.804 -2.345"], "the reactants' complex": ["Si -1.104 1.652 -2.301", "O -0.396 0.433 -1.430", "Si -0.584 -1.082 -0.886", "O -2.137 -1.328 -0.518", "Si -3.301 -2.017 0.426", "O -0.122 -2.108 -2.059", "Si -0.109 -3.710 -2.489", "O 0.323 -1.281 0.430", "Si 1.662 -1.770 1.254", "O 5.929 0.195 -3.137", "C -1.435 2.884 3.631", "N -1.279 1.854 2.554", "C -2.453 1.923 1.625", "C -0.018 2.120 1.788", "C -1.211 0.490 3.171", "O 2.434 1.322 -0.716", "O 1.802 -0.730 -3.926", "O 3.661 -0.524 -2.094", "H -0.415 2.907 -1.935", "H -2.542 1.733 -1.956", "H -0.947 1.380 -3.748", "H -3.955 -3.103 -0.339", "H -2.683 -2.565 1.657", "H -4.292 -0.976 0.777", "H -1.408 -4.324 -2.126", "H 0.990 -4.398 -1.773", "H 0.106 -3.777 -3.950", "H 1.259 -2.835 2.202", "H 2.209 -0.618 2.003", "H 2.672 -2.296 0.307", "H 5.950 -0.194 -4.023", "H -1.490 3.873 3.161", "H -2.357 2.672 4.185", "H -0.566 2.824 4.297", "H -2.338 1.151 0.858", "H -2.475 2.917 1.163", "H -3.367 1.747 2.204", "H -0.082 3.120 1.345", "H 0.829 2.058 2.480", "H 0.077 1.363 1.004", "H -2.144 0.306 3.716", "H -1.083 -0.246 2.371", "H -0.354 0.460 3.854", "H 5.045 -0.116 -2.733", "H 1.495 1.121 -0.845", "H 1.032 -1.077 -3.449", "H 2.523 -0.676 -3.213", "H 3.736 -1.346 -1.588", "H 2.916 0.591 -1.230"], "saddle 1": ["Si -1.417 1.407 -1.968", "O -0.345 0.292 -1.426", "Si -0.160 -1.246 -0.926", "O -1.682 -1.513 -0.289", "Si -2.509 -2.670 0.513", "O -0.116 -2.422 -2.056", "Si 0.917 -3.345 -2.940", "O 0.748 -1.494 0.404", "Si 2.282 -1.578 0.985", "O 1.791 2.831 -3.407", "C -1.248 2.293 3.843", "N -1.019 1.338 2.711", "C -2.278 1.202 1.909", "C 0.080 1.861 1.835", "C -0.632 -0.004 3.256", "O 2.692 1.659 -1.058", "O 1.495 0.206 -4.261", "O 2.006 -0.700 -1.885", "H -1.402 1.438 -3.450", "H -1.020 2.731 -1.438", "H -2.792 1.091 -1.510", "H -2.775 -3.840 -0.364", "H -1.758 -3.140 1.706", "H -3.802 -2.095 0.954", "H 0.196 -4.608 -3.239", "H 2.146 -3.675 -2.180", "H 1.275 -2.697 -4.220", "H 2.169 -2.166 2.343", "H 2.895 -0.238 1.109", "H 3.144 -2.461 0.167", "H 1.619 1.960 -3.835", "H -1.537 3.265 3.426", "H -2.049 1.895 4.477", "H -0.317 2.385 4.415", "H -2.103 0.476 1.109", "H -2.534 2.183 1.492", "H -3.076 0.848 2.573", "H -0.217 2.844 1.453", "H 0.994 1.942 2.434", "H 0.230 1.163 1.006", "H -1.448 -0.371 3.888", "H -0.463 -0.682 2.413", "H 0.287 0.111 3.843", "H 2.106 2.556 -2.515", "H 2.170 1.834 -0.262", "H 0.588 -0.058 -4.471", "H 1.685 -0.194 -3.337", "H 2.746 -1.322 -1.884", "H 2.435 0.709 -1.342"], "intermediate 1": ["Si 3.262 0.128 -1.396", "O 2.508 -0.529 -0.115", "Si 0.862 -0.994 0.316", "O 1.396 -2.541 0.738", "Si 2.955 -3.077 0.867", "O 0.848 0.156 1.544", "Si 2.022 1.156 2.115", "O -0.812 -1.419 0.738", "Si -1.496 -1.304 2.224", "O 0.392 -0.712 -1.282", "C -0.429 2.743 -1.146", "N -1.695 2.819 -0.347", "C -1.360 2.894 1.112", "C -2.466 4.039 -0.751", "C -2.525 1.596 -0.601", "O -0.073 -4.522 -0.667", "O -2.312 -2.884 -0.995", "O 1.071 -3.035 -2.830", "H 4.673 0.402 -1.012", "H 3.283 -0.778 -2.576", "H 2.649 1.415 -1.822", "H 2.845 -4.473 1.367", "H 3.740 -2.296 1.851", "H 3.667 -3.120 -0.431", "H 2.471 2.141 1.101", "H 1.409 1.908 3.239", "H 3.195 0.416 2.638", "H -0.602 -1.797 3.303", "H -1.936 0.072 2.562", "H -2.709 -2.166 2.207", "H -0.562 -0.773 -1.429", "H 0.113 1.838 -0.856", "H 0.171 3.635 -0.934", "H -0.691 2.700 -2.210", "H -0.810 1.988 1.383", "H -0.745 3.786 1.282", "H -2.294 2.957 1.681", "H -3.384 4.085 -0.154", "H -1.843 4.921 -0.563", "H -2.706 3.961 -1.818", "H -3.455 1.682 -0.027", "H -2.740 1.536 -1.674", "H -1.959 0.717 -0.275", "H -0.956 -4.114 -0.813", "H 0.369 -3.887 -0.065", "H -3.140 -3.118 -0.551", "H -1.826 -2.309 -0.350", "H 0.712 -3.670 -2.174", "H 0.911 -2.169 -2.403"], "saddle 2": ["Si -2.646 0.544 2.049", "O -1.330 0.515 1.082", "Si 0.311 0.752 1.113", "O 0.532 1.958 0.038", "Si -0.170 3.240 -0.706", "O 0.816 -0.699 0.538", "Si 2.210 -1.243 -0.176", "O 2.669 0.944 1.401", "Si 3.506 2.190 0.820", "O 0.479 1.132 2.711", "C -2.684 0.240 -2.108", "N -1.779 -0.853 -2.592", "C -2.339 -1.447 -3.849", "C -0.420 -0.287 -2.874", "C -1.674 -1.916 -1.539", "O 0.906 -1.296 4.212", "O 3.456 -0.602 3.372", "O -0.331 -2.781 2.166", "H -3.806 0.068 1.257", "H -2.923 1.922 2.529", "H -2.468 -0.341 3.228", "H -1.603 3.341 -0.339", "H 0.531 4.480 -0.297", "H -0.048 3.066 -2.173", "H 3.218 -1.729 0.787", "H 1.759 -2.427 -0.957", "H 2.779 -0.278 -1.139", "H 4.944 2.124 1.234", "H 3.005 3.515 1.302", "H 3.517 2.274 -0.673", "H 1.422 1.320 2.876", "H -2.729 1.021 -2.876", "H -2.273 0.637 -1.174", "H -3.679 -0.185 -1.934", "H -1.660 -2.237 -4.193", "H -2.418 -0.655 -4.603", "H -3.328 -1.863 -3.626", "H -0.036 0.173 -1.959", "H 0.238 -1.101 -3.199", "H -0.514 0.469 -3.663", "H -1.253 -1.467 -0.633", "H -2.679 -2.309 -1.344", "H -1.017 -2.710 -1.912", "H 0.498 -0.468 3.892", "H 1.852 -1.166 3.957", "H 3.205 -0.017 2.588", "H 3.970 -1.329 2.990", "H -0.115 -2.156 1.449", "H 0.101 -2.364 2.946"], "the products' complex": ["Si -0.347 -0.138 3.647", "O -0.273 -0.647 2.088", "Si -1.127 -1.132 0.777", "O -1.699 0.209 0.021", "Si -2.771 1.452 0.015", "O -2.430 -1.943 1.368", "Si -3.953 -2.469 1.054", "O -0.066 -1.187 -2.635", "Si -1.300 -0.322 -3.294", "O 2.344 -2.470 0.096", "C 1.205 1.848 -1.078", "N 1.956 2.193 0.172", "C 3.022 3.199 -0.143", "C 1.009 2.769 1.181", "C 2.587 0.953 0.732", "O -0.958 -4.493 -0.869", "O -0.244 -1.992 -0.217", "O 2.733 -1.348 -2.466", "H 1.033 0.148 4.101", "H -1.165 1.097 3.746", "H -0.947 -1.189 4.505", "H -2.049 2.710 -0.281", "H -3.799 1.217 -1.026", "H -3.432 1.562 1.340", "H -4.752 -1.375 0.446", "H -4.573 -2.887 2.332", "H -3.916 -3.621 0.119", "H -1.158 -0.408 -4.769", "H -1.259 1.112 -2.908", "H -2.620 -0.875 -2.894", "H 2.440 -3.433 0.098", "H 0.427 1.123 -0.825", "H 0.753 2.764 -1.477", "H 1.908 1.419 -1.800", "H 3.704 2.761 -0.881", "H 3.560 3.438 0.781", "H 2.543 4.097 -0.551", "H 0.557 3.674 0.759", "H 1.571 3.007 2.091", "H 0.237 2.023 1.392", "H 1.795 0.236 0.965", "H 3.136 1.224 1.642", "H 3.269 0.541 -0.020", "H -1.926 -4.516 -0.862", "H -0.726 -3.559 -0.610", "H -0.152 -1.494 -1.661", "H 1.358 -2.307 0.035", "H 1.783 -1.214 -2.665", "H 2.711 -1.758 -1.572"]}, "run_times": ["search by a learned potential (OrbMol-v2) plus a model of solvation (49 atoms): 1,476 s on 32 vCPUs (AMD EPYC).", "convergence of saddles, with the descents to their ends, by B3LYP-D4 in C-PCM water, in PySCF, 4 runs (49 atoms): 2,092 to 4,512 s each on 32 vCPUs (AMD EPYC).", "relaxation of the lowest candidates by B3LYP-D4 in C-PCM water, in PySCF, 3 runs (49 atoms): 1,463 to 2,337 s each on 32 vCPUs (AMD EPYC).", "vibrations by B3LYP-D4 in C-PCM water, in PySCF, 15 runs (49 atoms): 1,261 to 2,739 s each on 32 vCPUs (AMD EPYC, Intel Xeon).", "def2-TZVPD single points in PySCF, in four functionals in SMD water, and in ωB97M-V also in C-PCM and a vacuum, 7 runs (49 atoms): 1,659 to 2,101 s each on 16 vCPUs (AMD EPYC, Intel Xeon).", "search by a learned potential (OrbMol-v2) plus a model of solvation, 3 runs (18 to 28 atoms): 213 to 2,044 s each on 16 vCPUs (AMD EPYC).", "relaxation of the lowest candidates by B3LYP-D4 in C-PCM water, in PySCF, 3 runs (18 to 28 atoms): 395 to 419 s each on 8 vCPUs (AMD EPYC).", "vibrations by B3LYP-D4 in C-PCM water, in PySCF, 3 runs (18 to 28 atoms): 315 to 659 s each on 16 vCPUs (AMD EPYC).", "search by a learned potential (OrbMol-v2) plus a model of solvation, 2 runs (3 to 6 atoms): 10 to 18 s each on 4 vCPUs (AMD EPYC).", "relaxation of the lowest candidates by B3LYP-D4 in C-PCM water, in PySCF, 2 runs (3 to 6 atoms): 17 s each on 4 vCPUs (AMD EPYC).", "vibrations by B3LYP-D4 in C-PCM water, in PySCF, 2 runs (3 to 6 atoms): 7 to 21 s each on 4 vCPUs (AMD EPYC).", "def2-TZVPD single points in PySCF, in four functionals in SMD water, and in ωB97M-V also in C-PCM and a vacuum, 5 runs (3 to 28 atoms): 18 to 758 s each on 4 vCPUs (AMD EPYC)."]}